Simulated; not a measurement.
{"formula": "C11H17F3N2O2", "space_group": "P-1", "property": "refractive index and optical absorption", "method": {"name": "r²SCAN+rVV10 by independent particles, moved to HSE06's gap, without excitons, local fields, phonons or spin–orbit coupling", "program": "dft", "known_error": "In our tests on three crystals of molecules or rare-gas atoms the refractive index was 6 to 9% too high, partly because their relaxed cells are denser than the measured ones."}, "notes": ["Local fields, which are strong in a molecule or a molecular ion, would lower the index most along its bonds, and can halve the birefringence, though they hardly changed a carbonate's.", "The onsets rest on HSE06's gap, which is too narrow in such crystals, and leave out excitons, which lower a real edge and so take back much of that error, or reverse it. In our two tests, that gap lay 0.3 and 0.4 eV above the measured edge of absorption.", "Coordinates of k are in the reciprocal axes of the conventional cell.", "The remaining notes are on the crystal's structure and ground state.", "In a crystal of molecules, the gap in r²SCAN+rVV10 was typically 35 to 45% narrower than by G₀W₀ in our tests."], "values": {"refractive_index_at_long_wavelengths": 1.62, "electronic_permittivity": 2.62, "refractive_index_at_589_nm": 1.65, "refractive_index_at_589_nm_by_polarisation": {"at 36° from b": 1.53, "at 42° from c": 1.59, "at 17° from a": 1.82}, "birefringence_at_long_wavelengths": 0.228, "birefringence_at_589_nm": 0.283, "abbe_number": 24, "onset_of_direct_absorption_at_1_per_μm_eV": 4.08, "onset_above_band_gap_eV": 0.04, "onset_of_direct_absorption_at_10_per_μm_eV": 4.28, "direct_absorption_at_589_nm_per_μm": 0, "efficiency_of_an_ideal_solar_cell_0.5_μm_thick_by_direct_absorption_percent": 0.0}, "structure": {"cell": {"a": 7.013, "b": 8.238, "c": 11.05, "alpha": 87.43, "beta": 83.17, "gamma": 75.01}, "sites": [["C", "2i", 0.0591, 0.4295, 0.1635], ["C", "2i", 0.1587, 0.5969, 0.303], ["C", "2i", 0.254, 0.8865, 0.6436], ["C", "2i", 0.2649, 0.6107, 0.0871], ["C", "2i", 0.2663, 0.9663, 0.8559], ["C", "2i", 0.3187, 0.1857, 0.4082], ["C", "2i", 0.3292, 0.6491, 0.3497], ["C", "2i", 0.3648, 0.7903, 0.5339], ["C", "2i", 0.3803, 0.8552, 0.7497], ["C", "2i", 0.4231, 0.1015, 0.2903], ["C", "2i", 0.4309, 0.2385, 0.4895], ["H", "2i", 0.0246, 0.3494, 0.2397], ["H", "2i", 0.0768, 0.4729, 0.851], ["H", "2i", 0.0366, 0.7094, 0.2906], ["H", "2i", 0.1063, 0.3541, 0.0813], ["H", "2i", 0.1022, 0.5166, 0.372], ["H", "2i", 0.1043, 0.763, 0.489], ["H", "2i", 0.1153, 0.8508, 0.6692], ["H", "2i", 0.14, 0.7205, 0.0764], ["H", "2i", 0.2156, 1.0204, 0.6187], ["H", "2i", 0.2979, 0.5396, 0.003], ["H", "2i", 0.3222, 0.1343, 0.2199], ["H", "2i", 0.3506, 0.3037, 0.5707], ["H", "2i", 0.395, 0.6545, 0.0997], ["H", "2i", 0.392, 0.7289, 0.2828], ["H", "2i", 0.4483, 0.5378, 0.3662], ["H", "2i", 0.4503, 0.966, 0.3071], ["H", "2i", 0.4517, 0.3665, 0.2006], ["O", "2i", 0.1357, 0.2025, 0.4287], ["O", "2i", 0.4045, 0.688, 0.7911], ["N", "2i", 0.2189, 0.5027, 0.1896], ["N", "2i", 0.2533, 0.74, 0.4618], ["F", "2i", 0.0833, 0.9429, 0.8844], ["F", "2i", 0.2421, 0.1326, 0.8295], ["F", "2i", 0.3596, 0.9347, 0.9567]], "relaxed_in": "r²SCAN+rVV10", "starting_structure": "a measured one from the Crystallography Open Database"}, "ground_state": {"method": "r²SCAN+rVV10", "program": "dft", "energy_above_hull_meV_per_atom": 231, "magnetic_order": "none"}, "notes_on_the_results": {"notes": ["Every transition is moved up by 0.79 eV, which makes the least direct gap 4.06 eV, as in HSE06. The band gap in HSE06 is 4.04 eV, and without phonons nothing is absorbed between the two.", "The transition across r²SCAN+rVV10's least direct gap, at the zone-boundary point k = (0.5, 0, 0), is forbidden or nearly so: its Kane energy 2|p|²/m is under 0.01 eV. The first transition at that point whose mean Kane energy is 1 eV or more lies 0.25 eV higher.", "Some polarisation reaches 1 per μm at 4.06 eV, and each has done so by 4.78 eV. But they don't all reach it at once until 6.50 eV.", "Up to 11 eV, the mean ε₂, smoothed by 0.1 eV, has peaks of 3.3 at 4.5 eV, 0.67 at 7.0 eV and 0.53 at 7.7 eV.", "The remaining notes are on the crystal's structure and ground state.", "Its volume ends 6% smaller than in the measured structure from which it began. The calculation leaves out thermal and zero-point expansion."]}, "run_times": {"this_property": ["HSE06 single point with band energies (70 atoms, 12 k-points, bands at 6 k-points): 30 s on 32 vCPUs (Intel Xeon).", "r²SCAN+rVV10 single point with independent-particle optics (70 atoms, 32 k-points, 8-point k-mesh for the optics, 261 bands, k·p interpolation between the k-points): 1.9 min on 16 vCPUs (Intel Xeon).", "r²SCAN+rVV10 single point with independent-particle optics (70 atoms, 32 k-points, 1 k-point for the optics, 95 empty bands): 33 s on 16 vCPUs (Intel Xeon).", "Together these used 54 vCPU-minutes."]}}